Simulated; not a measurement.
{"formula": "Cs2RbSrBr5", "space_group": "Immm", "property": "band gap", "method": {"name": "HSE06, without phonons or spin–orbit coupling, but for the values that name the coupling", "program": "dft"}, "structure": {"cell": {"a": 5.738, "b": 8.081, "c": 17.344}, "sites": [["Cs", "4i", 0, 0, 0.2949], ["Rb", "2b", 0, 0.5, 0.5], ["Sr", "2d", 0.5, 0, 0.5], ["Br", "2c", 0.5, 0.5, 0], ["Br", "8l", 0, 0.2427, 0.1252]], "relaxed_in": "r²SCAN+rVV10", "starting_structure": "a calculated one from the Alexandria database"}, "values": {"band_gap_eV": 4.82, "gap_type": "direct", "valence_top_at": "Γ", "conduction_bottom_at": "Γ", "least_direct_gap_eV": 4.82, "band_gap_with_spin_orbit_eV": 4.75}, "ground_state": {"method": "r²SCAN+rVV10", "program": "dft", "energy_above_hull_meV_per_atom": 87, "band_gap_eV": 4.18, "magnetic_order": "none"}, "notes_on_the_results": {"notes": ["The gap with spin–orbit coupling is HSE06's, less the 0.07 eV that the coupling takes from the gap in r²SCAN on this structure."], "on_the_method": {"known_error": "In our tests on ten ionic halides to which it gave 4 to 6 eV, HSE06 was 1.1 to 2.6 eV narrower than the measured band gap."}}, "run_times": {"this_property": ["HSE06 single point with band energies (9 atoms, 16 k-points, bands at 3 k-points): 12 s on 16 vCPUs (Intel Xeon).", "r²SCAN single point, 2 runs (9 atoms): 5 s (24 k-points) and 15 s (120 k-points) on 4 vCPUs (Intel Xeon).", "r²SCAN single point with band energies, 2 runs (9 atoms, 24 k-points): 9 s (bands at 4 k-points) and 24 s (bands at 58 k-points) on 4 vCPUs (Intel Xeon).", "r²SCAN+SOC single point with band energies (9 atoms, 24 k-points, with a search for the band edges over many further k-points): 19 s on 16 vCPUs (Intel Xeon).", "Together these used 12 vCPU-minutes.", "Of these, the runs added for a study of the band edges with spin–orbit coupling (methods run: r²SCAN, r²SCAN+SOC) used 8.6 vCPU-minutes.", "A calculation may also rest on runs that weren't added for it."]}}